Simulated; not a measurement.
{"material": "amorphous Ta₁O₁.₈₂N₀.₄₅ on 4H-SiC", "family": "amorphous insulators on GaN and silicon carbide", "design": {"channel": "4H-SiC", "host": "Ta", "guest": null, "share": 0.2, "nitrogen": 0.2}, "what": "one periodic stack of amorphous Ta₁O₁.₈₂N₀.₄₅ and 4H-SiC(0001), with two interfaces", "formula": "Ta29C120H24N15O62Si120", "method": "Quenched from the melt with the learned potential PET-MAD, and partly relaxed in r²SCAN with the channel's inner planes held. The barriers use this stack's line-up, HSE06 edges for the channel, and dielectric-dependent PBE0 edges for the vibrating glass. The channel is two mirrored halves, whose backs are capped with hydrogen and face each other across a gap.", "check_against_measurements": {"summary": "Barriers for holes were compared with 18 photoemission values from three groups, mostly of simple oxides on GaN. A change of insulator within one group's values was 0.63 eV off, against 1.03 eV for predicting no change, but among the metal oxides alone it was hardly better than predicting no change. Barriers for electrons failed the same check (1.6 eV off, no better than no change), and oxynitrides, the interface's own dipole and the other properties are unchecked.", "properties": {"barrier for holes": {"bar": "missed, with an error in a change of 0.63 eV, where 0.5 was allowed and predicting no change gives 1.03", "least_change_taken_as_resolved": "0.65 eV"}}, "failed": {"barrier for electrons": "an error in a change of 1.63 eV, against a bar of 0.50 and 1.60 for predicting no change"}}, "known_limit": "Against 12 measured cases on GaN and SiC, ten of this method's conduction edges were within about 0.8 eV, as often high as low. MgO's was about 3 eV too low, and that of an oxide of Al and Ti 1.5 eV too high. So a change in the barrier for electrons between insulators was no better than predicting none.", "caveats": ["By our own rule, a cell is partly crystallised if its cations' strongest Bragg peak is over half a perfect crystal's. Glassy ones have 0.15 to 0.4 of it, and some lie between.", "The hybrid's gaps of these glasses can miss those of real films by about 2 eV either way. Silica's is 9.9 eV against a measured 8.9 (Afanas'ev and Stesmans, 2000), and MgO's barriers on GaN are 2.3 eV for holes and 0.1 for electrons, against a measured 1.2 and 2.8 (Supardan and colleagues, 2019)."], "quench_ps": 13.8, "partly_crystallised": false, "strongest_bragg_peak_of_the_cations": 0.27, "barriers_ev": {"electrons": 0.077, "holes": 0.961}, "r2scan_gap_at_one_k_point_ev": 2.153, "largest_force_left_ev_angstrom": 0.084, "structure_from_learned_potential": {"lattice_angstrom": [[9.228, 5.328, 0.0], [-9.228, 5.328, 0.0], [0.0, 0.0, 45.693]], "sites_fractional": [["Si", 0.0005, 0.5056, 0.5983], ["Si", 0.165, 0.8321, 0.6016], ["Si", 0.0048, 0.0037, 0.5996], ["Si", 0.166, 0.3349, 0.5991], ["Si", 0.33, 0.6659, 0.6014], ["Si", 0.3395, 0.1743, 0.6005], ["Si", 0.5044, 0.5072, 0.5996], ["Si", 0.6694, 0.8358, 0.6003], ["Si", 0.5028, 0.0095, 0.6024], ["Si", 0.6749, 0.3391, 0.5974], ["Si", 0.8348, 0.6694, 0.5997], ["Si", 0.8324, 0.1651, 0.5994], ["C", 0.1679, 0.6701, 0.5855], ["C", 0.3335, 0.0025, 0.5879], ["C", 0.1705, 0.1699, 0.5859], ["C", 0.3344, 0.5016, 0.5865], ["C", 0.5006, 0.8377, 0.5886], ["C", 0.5047, 0.3386, 0.5862], ["C", 0.6694, 0.671, 0.5855], ["C", 0.8366, 0.0012, 0.5859], ["C", 0.6679, 0.1679, 0.5854], ["C", 0.8363, 0.5059, 0.5843], ["C", 0.0021, 0.8362, 0.5865], ["C", 0.9991, 0.3354, 0.5865], ["Si", 0.167, 0.6677, 0.5447], ["Si", 0.3331, 0.0, 0.5456], ["Si", 0.1675, 0.1669, 0.5447], ["Si", 0.3335, 0.5004, 0.545], ["Si", 0.4998, 0.8344, 0.5459], ["Si", 0.5004, 0.3342, 0.5447], ["Si", 0.6672, 0.6676, 0.5446], ["Si", 0.8338, 0.9998, 0.5447], ["Si", 0.6665, 0.166, 0.5445], ["Si", 0.8339, 0.5014, 0.5439], ["Si", 0.0004, 0.8337, 0.545], ["Si", 0.9996, 0.3336, 0.5447], ["C", 0.1667, 0.5, 0.531], ["C", 0.3333, 0.8333, 0.531], ["C", 0.1667, 1.0, 0.531], ["C", 0.3333, 0.3333, 0.531], ["C", 0.5, 0.6667, 0.531], ["C", 0.5, 0.1667, 0.531], ["C", 0.6667, 0.5, 0.531], ["C", 0.8333, 0.8333, 0.531], ["C", 0.6667, 1.0, 0.531], ["C", 0.8333, 0.3333, 0.531], ["C", 0.0, 0.6667, 0.531], ["C", 0.0, 0.1667, 0.531], ["Si", 0.1667, 0.5, 0.4895], ["Si", 0.3333, 0.8333, 0.4895], ["Si", 0.1667, 1.0, 0.4895], ["Si", 0.3333, 0.3333, 0.4895], ["Si", 0.5, 0.6667, 0.4895], ["Si", 0.5, 0.1667, 0.4895], ["Si", 0.6667, 0.5, 0.4895], ["Si", 0.8333, 0.8333, 0.4895], ["Si", 0.6667, 1.0, 0.4895], ["Si", 0.8333, 0.3333, 0.4895], ["Si", 0.0, 0.6667, 0.4895], ["Si", 0.0, 0.1667, 0.4895], ["C", 0.1667, 0.6667, 0.4757], ["C", 0.3333, 0.0, 0.4757], ["C", 0.1667, 0.1667, 0.4757], ["C", 0.3333, 0.5, 0.4757], ["C", 0.5, 0.8333, 0.4757], ["C", 0.5, 0.3333, 0.4757], ["C", 0.6667, 0.6667, 0.4757], ["C", 0.8333, 0.0, 0.4757], ["C", 0.6667, 0.1667, 0.4757], ["C", 0.8333, 0.5, 0.4757], ["C", 0.0, 0.8333, 0.4757], ["C", 0.0, 0.3333, 0.4757], ["Si", 0.1667, 0.6667, 0.4344], ["Si", 0.3333, 0.0, 0.4344], ["Si", 0.1667, 0.1667, 0.4344], ["Si", 0.3333, 0.5, 0.4344], ["Si", 0.5, 0.8333, 0.4344], ["Si", 0.5, 0.3333, 0.4344], ["Si", 0.6667, 0.6667, 0.4344], ["Si", 0.8333, 0.0, 0.4344], ["Si", 0.6667, 0.1667, 0.4344], ["Si", 0.8333, 0.5, 0.4344], ["Si", 0.0, 0.8333, 0.4344], ["Si", 0.0, 0.3333, 0.4344], ["C", 1.0, 0.5, 0.4208], ["C", 0.1667, 0.8333, 0.4208], ["C", 0.0, 0.0, 0.4208], ["C", 0.1667, 0.3333, 0.4208], ["C", 0.3333, 0.6667, 0.4208], ["C", 0.3333, 0.1667, 0.4208], ["C", 0.5, 0.5, 0.4208], ["C", 0.6667, 0.8333, 0.4208], ["C", 0.5, 1.0, 0.4208], ["C", 0.6667, 0.3333, 0.4208], ["C", 0.8333, 0.6667, 0.4208], ["C", 0.8333, 0.1667, 0.4208], ["Si", 1.0, 0.5, 0.3793], ["Si", 0.1667, 0.8333, 0.3793], ["Si", 0.0, 0.0, 0.3793], ["Si", 0.1667, 0.3333, 0.3793], ["Si", 0.3333, 0.6667, 0.3793], ["Si", 0.3333, 0.1667, 0.3793], ["Si", 0.5, 0.5, 0.3793], ["Si", 0.6667, 0.8333, 0.3793], ["Si", 0.5, 1.0, 0.3793], ["Si", 0.6667, 0.3333, 0.3793], ["Si", 0.8333, 0.6667, 0.3793], ["Si", 0.8333, 0.1667, 0.3793], ["C", 0.1667, 0.6667, 0.3655], ["C", 0.3333, 0.0, 0.3655], ["C", 0.1667, 0.1667, 0.3655], ["C", 0.3333, 0.5, 0.3655], ["C", 0.5, 0.8333, 0.3655], ["C", 0.5, 0.3333, 0.3655], ["C", 0.6667, 0.6667, 0.3655], ["C", 0.8333, 0.0, 0.3655], ["C", 0.6667, 0.1667, 0.3655], ["C", 0.8333, 0.5, 0.3655], ["C", 0.0, 0.8333, 0.3655], ["C", 0.0, 0.3333, 0.3655], ["H", 0.1667, 0.6667, 0.3421], ["H", 0.3333, 0.0, 0.3421], ["H", 0.1667, 0.1667, 0.3421], ["H", 0.3333, 0.5, 0.3421], ["H", 0.5, 0.8333, 0.3421], ["H", 0.5, 0.3333, 0.3421], ["H", 0.6667, 0.6667, 0.3421], ["H", 0.8333, 0.0, 0.3421], ["H", 0.6667, 0.1667, 0.3421], ["H", 0.8333, 0.5, 0.3421], ["H", 0.0, 0.8333, 0.3421], ["H", 0.0, 0.3333, 0.3421], ["Si", 0.995, 0.4946, 0.998], ["Si", 0.1672, 0.8334, 0.0015], ["Si", 0.0062, 0.0048, 0.0017], ["Si", 0.1758, 0.3435, 0.999], ["Si", 0.3364, 0.6743, 0.0005], ["Si", 0.3385, 0.1698, 0.9993], ["Si", 0.5038, 0.5076, 0.0], ["Si", 0.6738, 0.8389, 0.9999], ["Si", 0.4986, 0.0004, 0.9995], ["Si", 0.6679, 0.3313, 0.9996], ["Si", 0.8322, 0.668, 0.0001], ["Si", 0.8394, 0.1689, 0.0017], ["C", 0.1632, 0.6636, 0.0134], ["C", 0.3343, 0.0023, 0.0142], ["C", 0.1736, 0.1736, 0.013], ["C", 0.3383, 0.5068, 0.0142], ["C", 0.5055, 0.8387, 0.0136], ["C", 0.5037, 0.3376, 0.0128], ["C", 0.6688, 0.6708, 0.0143], ["C", 0.8381, 0.0031, 0.0148], ["C", 0.6688, 0.1663, 0.0135], ["C", 0.833, 0.5, 0.0129], ["C", 0.0005, 0.8342, 0.0138], ["C", 0.005, 0.3361, 0.0136], ["Si", 0.1654, 0.6652, 0.0548], ["Si", 0.3336, 0.0006, 0.0552], ["Si", 0.1684, 0.1684, 0.0548], ["Si", 0.3342, 0.5012, 0.0551], ["Si", 0.5011, 0.8343, 0.0549], ["Si", 0.5007, 0.3342, 0.0547], ["Si", 0.6666, 0.6673, 0.0552], ["Si", 0.8337, 0.0003, 0.0556], ["Si", 0.6667, 0.1663, 0.055], ["Si", 0.8333, 0.4999, 0.0547], ["Si", 0.9998, 0.8331, 0.0552], ["Si", 0.0014, 0.3344, 0.055], ["C", 0.1667, 0.5, 0.0688], ["C", 0.3333, 0.8333, 0.0688], ["C", 0.1667, 1.0, 0.0688], ["C", 0.3333, 0.3333, 0.0688], ["C", 0.5, 0.6667, 0.0688], ["C", 0.5, 0.1667, 0.0688], ["C", 0.6667, 0.5, 0.0688], ["C", 0.8333, 0.8333, 0.0688], ["C", 0.6667, 1.0, 0.0688], ["C", 0.8333, 0.3333, 0.0688], ["C", 0.0, 0.6667, 0.0688], ["C", 0.0, 0.1667, 0.0688], ["Si", 0.1667, 0.5, 0.1102], ["Si", 0.3333, 0.8333, 0.1102], ["Si", 0.1667, 1.0, 0.1102], ["Si", 0.3333, 0.3333, 0.1102], ["Si", 0.5, 0.6667, 0.1102], ["Si", 0.5, 0.1667, 0.1102], ["Si", 0.6667, 0.5, 0.1102], ["Si", 0.8333, 0.8333, 0.1102], ["Si", 0.6667, 1.0, 0.1102], ["Si", 0.8333, 0.3333, 0.1102], ["Si", 0.0, 0.6667, 0.1102], ["Si", 0.0, 0.1667, 0.1102], ["C", 0.1667, 0.6667, 0.124], ["C", 0.3333, 0.0, 0.124], ["C", 0.1667, 0.1667, 0.124], ["C", 0.3333, 0.5, 0.124], ["C", 0.5, 0.8333, 0.124], ["C", 0.5, 0.3333, 0.124], ["C", 0.6667, 0.6667, 0.124], ["C", 0.8333, 0.0, 0.124], ["C", 0.6667, 0.1667, 0.124], ["C", 0.8333, 0.5, 0.124], ["C", 0.0, 0.8333, 0.124], ["C", 0.0, 0.3333, 0.124], ["Si", 0.1667, 0.6667, 0.1653], ["Si", 0.3333, 0.0, 0.1653], ["Si", 0.1667, 0.1667, 0.1653], ["Si", 0.3333, 0.5, 0.1653], ["Si", 0.5, 0.8333, 0.1653], ["Si", 0.5, 0.3333, 0.1653], ["Si", 0.6667, 0.6667, 0.1653], ["Si", 0.8333, 0.0, 0.1653], ["Si", 0.6667, 0.1667, 0.1653], ["Si", 0.8333, 0.5, 0.1653], ["Si", 0.0, 0.8333, 0.1653], ["Si", 0.0, 0.3333, 0.1653], ["C", 1.0, 0.5, 0.179], ["C", 0.1667, 0.8333, 0.179], ["C", 0.0, 0.0, 0.179], ["C", 0.1667, 0.3333, 0.179], ["C", 0.3333, 0.6667, 0.179], ["C", 0.3333, 0.1667, 0.179], ["C", 0.5, 0.5, 0.179], ["C", 0.6667, 0.8333, 0.179], ["C", 0.5, 1.0, 0.179], ["C", 0.6667, 0.3333, 0.179], ["C", 0.8333, 0.6667, 0.179], ["C", 0.8333, 0.1667, 0.179], ["Si", 1.0, 0.5, 0.2204], ["Si", 0.1667, 0.8333, 0.2204], ["Si", 0.0, 0.0, 0.2204], ["Si", 0.1667, 0.3333, 0.2204], ["Si", 0.3333, 0.6667, 0.2204], ["Si", 0.3333, 0.1667, 0.2204], ["Si", 0.5, 0.5, 0.2204], ["Si", 0.6667, 0.8333, 0.2204], ["Si", 0.5, 1.0, 0.2204], ["Si", 0.6667, 0.3333, 0.2204], ["Si", 0.8333, 0.6667, 0.2204], ["Si", 0.8333, 0.1667, 0.2204], ["C", 0.1667, 0.6667, 0.2342], ["C", 0.3333, 0.0, 0.2342], ["C", 0.1667, 0.1667, 0.2342], ["C", 0.3333, 0.5, 0.2342], ["C", 0.5, 0.8333, 0.2342], ["C", 0.5, 0.3333, 0.2342], ["C", 0.6667, 0.6667, 0.2342], ["C", 0.8333, 0.0, 0.2342], ["C", 0.6667, 0.1667, 0.2342], ["C", 0.8333, 0.5, 0.2342], ["C", 0.0, 0.8333, 0.2342], ["C", 0.0, 0.3333, 0.2342], ["H", 0.1667, 0.6667, 0.2576], ["H", 0.3333, 0.0, 0.2576], ["H", 0.1667, 0.1667, 0.2576], ["H", 0.3333, 0.5, 0.2576], ["H", 0.5, 0.8333, 0.2576], ["H", 0.5, 0.3333, 0.2576], ["H", 0.6667, 0.6667, 0.2576], ["H", 0.8333, 0.0, 0.2576], ["H", 0.6667, 0.1667, 0.2576], ["H", 0.8333, 0.5, 0.2576], ["H", 0.0, 0.8333, 0.2576], ["H", 0.0, 0.3333, 0.2576], ["O", 0.6144, 0.4261, 0.675], ["Ta", 0.5229, 0.695, 0.8388], ["Ta", 0.18, 0.6705, 0.8242], ["O", 0.6624, 0.3051, 0.9635], ["Ta", 0.2453, 0.0184, 0.7243], ["O", 0.6824, 0.8396, 0.6362], ["O", 0.9639, 0.9447, 0.8604], ["O", 0.7423, 0.2838, 0.6839], ["N", 0.4105, 0.1112, 0.6959], ["O", 0.0056, 0.0952, 0.9077], ["N", 0.078, 0.3582, 0.7404], ["O", 0.2803, 0.0677, 0.8637], ["N", 0.8357, 0.6653, 0.6376], ["O", 0.9409, 0.1712, 0.6876], ["O", 0.4358, 0.4631, 0.7543], ["Ta", 0.2972, 0.8372, 0.936], ["O", 0.4258, 0.0144, 0.914], ["Ta", 0.6657, 0.6221, 0.6653], ["O", 0.2009, 0.3753, 0.9636], ["O", 0.5105, 0.0482, 0.6379], ["O", 0.1534, 0.313, 0.6348], ["Ta", 0.6143, 0.5339, 0.7734], ["O", 0.12, 0.7587, 0.8537], ["Ta", 0.919, 0.3147, 0.7095], ["O", 0.6377, 0.9512, 0.6901], ["O", 0.6971, 0.345, 0.6326], ["O", 0.7022, 0.8519, 0.9641], ["O", 0.7147, 0.3684, 0.8523], ["O", 0.1238, 0.0352, 0.686], ["Ta", 0.731, 0.267, 0.7676], ["O", 0.479, 0.999, 0.9637], ["Ta", 0.8768, 0.0208, 0.9391], ["O", 0.5164, 0.839, 0.7489], ["O", 0.4574, 0.2987, 0.9068], ["O", 0.1093, 0.6643, 0.7469], ["O", 0.5126, 0.6421, 0.9175], ["Ta", 0.8436, 0.0105, 0.8758], ["O", 0.2785, 0.3405, 0.6896], ["O", 0.3463, 0.7958, 0.6897], ["N", 0.257, 0.6626, 0.9127], ["O", 0.7814, 0.1053, 0.9148], ["Ta", 0.8576, 0.3252, 0.8373], ["Ta", 0.8459, 0.3072, 0.9326], ["N", 0.2966, 0.6488, 0.6377], ["Ta", 0.4971, 0.1889, 0.9341], ["O", 0.0392, 0.4743, 0.8499], ["Ta", 0.1822, 0.5194, 0.8841], ["Ta", 0.6881, 0.6662, 0.9337], ["O", 0.5992, 0.6251, 0.8073], ["O", 0.008, 0.5948, 0.8021], ["O", 0.5885, 0.0982, 0.7894], ["O", 0.5219, 0.5329, 0.6351], ["Ta", 0.0061, 0.8346, 0.6668], ["O", 0.252, 0.1885, 0.7378], ["Ta", 0.5242, 0.2001, 0.6645], ["Ta", 0.6102, 0.427, 0.88], ["N", 0.3215, 0.6288, 0.8507], ["Ta", 0.7913, 0.0033, 0.6658], ["N", 0.7357, 0.5688, 0.9054], ["Ta", 0.0586, 0.4995, 0.7692], ["Ta", 0.2656, 0.3804, 0.7298], ["O", 0.0085, 0.0145, 0.9661], ["Ta", 0.4799, 0.7695, 0.7102], ["O", 0.66, 0.846, 0.8626], ["O", 0.251, 0.4154, 0.9031], ["O", 0.5746, 0.6723, 0.6948], ["O", 0.5058, 0.5276, 0.9637], ["N", 0.778, 0.6504, 0.7521], ["O", 0.3496, 0.9712, 0.7517], ["O", 0.1722, 0.8318, 0.966], ["N", 0.8597, 0.6413, 0.6899], ["N", 0.1468, 0.8162, 0.6396], ["Ta", 0.1228, 0.9142, 0.8743], ["O", 0.9902, 0.5143, 0.634], ["O", 0.8522, 0.1683, 0.9651], ["O", 0.0203, 0.0125, 0.6364], ["O", 0.7574, 0.171, 0.7362], ["O", 0.153, 0.8571, 0.9117], ["O", 0.838, 0.861, 0.6785], ["O", 0.6861, 0.2889, 0.9114], ["O", 0.047, 0.8859, 0.7406], ["Ta", 0.2003, 0.1999, 0.6599], ["N", 0.0171, 0.495, 0.6871], ["N", 0.3403, 0.695, 0.9636], ["O", 0.2261, 0.5642, 0.7918], ["O", 0.9595, 0.4569, 0.9628], ["O", 0.6256, 0.3649, 0.7788], ["N", 0.8504, 0.1602, 0.8524], ["O", 0.8186, 0.139, 0.6348], ["O", 0.3604, 0.176, 0.9633], ["O", 0.3312, 0.58, 0.7207], ["O", 0.123, 0.8098, 0.6968], ["Ta", 0.3368, 0.5442, 0.9391], ["O", 0.5387, 0.5277, 0.8594], ["O", 0.8133, 0.6643, 0.9647], ["Ta", 0.8412, 0.4759, 0.6644], ["Ta", 0.4509, 0.9112, 0.7804], ["N", 0.3552, 0.1977, 0.639], ["O", 0.2896, 0.8505, 0.8058], ["O", 0.5177, 0.8193, 0.8089], ["O", 0.9839, 0.4006, 0.905], ["Ta", 0.949, 0.6885, 0.7309], ["Ta", 0.1857, 0.6786, 0.6641], ["N", 0.884, 0.3197, 0.7946], ["O", 0.8664, 0.4409, 0.7422], ["O", 0.7947, 0.8513, 0.914]]}, "structure_after_r2scan": {"lattice_angstrom": [[9.228, 5.328, 0.0], [-9.228, 5.328, 0.0], [0.0, 0.0, 45.693]], "sites_fractional": [["Si", 0.9957, 0.4989, 0.5985], ["Si", 0.1604, 0.8259, 0.6016], ["Si", 0.0002, 0.9976, 0.599], ["Si", 0.1618, 0.329, 0.5992], ["Si", 0.3263, 0.6606, 0.6012], ["Si", 0.3357, 0.169, 0.6002], ["Si", 0.5003, 0.5015, 0.5991], ["Si", 0.6648, 0.8301, 0.5994], ["Si", 0.4985, 0.0037, 0.6017], ["Si", 0.67, 0.3327, 0.5972], ["Si", 0.8294, 0.6632, 0.5995], ["Si", 0.8272, 0.1583, 0.5997], ["C", 0.1637, 0.6645, 0.5857], ["C", 0.3294, 0.9973, 0.5879], ["C", 0.1668, 0.1649, 0.5858], ["C", 0.3305, 0.4967, 0.5866], ["C", 0.4967, 0.8329, 0.5883], ["C", 0.5011, 0.3339, 0.586], ["C", 0.6651, 0.6658, 0.5852], ["C", 0.833, 0.9963, 0.5857], ["C", 0.6644, 0.1629, 0.5853], ["C", 0.8323, 0.5001, 0.5845], ["C", 0.998, 0.8306, 0.5864], ["C", 0.9951, 0.3298, 0.5868], ["Si", 0.1662, 0.6667, 0.5447], ["Si", 0.3323, 0.999, 0.5455], ["Si", 0.167, 0.1661, 0.5446], ["Si", 0.3328, 0.4995, 0.545], ["Si", 0.499, 0.8335, 0.5457], ["Si", 0.4999, 0.3334, 0.5446], ["Si", 0.6667, 0.6667, 0.5444], ["Si", 0.8333, 0.9991, 0.5446], ["Si", 0.666, 0.1653, 0.5445], ["Si", 0.8333, 0.5005, 0.544], ["Si", 0.9997, 0.8326, 0.5449], ["Si", 0.9988, 0.3326, 0.5449], ["C", 0.1667, 0.5, 0.531], ["C", 0.3333, 0.8333, 0.531], ["C", 0.1667, 1.0, 0.531], ["C", 0.3333, 0.3333, 0.531], ["C", 0.5, 0.6667, 0.531], ["C", 0.5, 0.1667, 0.531], ["C", 0.6667, 0.5, 0.531], ["C", 0.8333, 0.8333, 0.531], ["C", 0.6667, 1.0, 0.531], ["C", 0.8333, 0.3333, 0.531], ["C", 0.0, 0.6667, 0.531], ["C", 0.0, 0.1667, 0.531], ["Si", 0.1667, 0.5, 0.4895], ["Si", 0.3333, 0.8333, 0.4895], ["Si", 0.1667, 1.0, 0.4895], ["Si", 0.3333, 0.3333, 0.4895], ["Si", 0.5, 0.6667, 0.4895], ["Si", 0.5, 0.1667, 0.4895], ["Si", 0.6667, 0.5, 0.4895], ["Si", 0.8333, 0.8333, 0.4895], ["Si", 0.6667, 1.0, 0.4895], ["Si", 0.8333, 0.3333, 0.4895], ["Si", 0.0, 0.6667, 0.4895], ["Si", 0.0, 0.1667, 0.4895], ["C", 0.1667, 0.6667, 0.4757], ["C", 0.3333, 0.0, 0.4757], ["C", 0.1667, 0.1667, 0.4757], ["C", 0.3333, 0.5, 0.4757], ["C", 0.5, 0.8333, 0.4757], ["C", 0.5, 0.3333, 0.4757], ["C", 0.6667, 0.6667, 0.4757], ["C", 0.8333, 0.0, 0.4757], ["C", 0.6667, 0.1667, 0.4757], ["C", 0.8333, 0.5, 0.4757], ["C", 0.0, 0.8333, 0.4757], ["C", 0.0, 0.3333, 0.4757], ["Si", 0.1667, 0.6667, 0.4344], ["Si", 0.3333, 0.0, 0.4344], ["Si", 0.1667, 0.1667, 0.4344], ["Si", 0.3333, 0.5, 0.4344], ["Si", 0.5, 0.8333, 0.4344], ["Si", 0.5, 0.3333, 0.4344], ["Si", 0.6667, 0.6667, 0.4344], ["Si", 0.8333, 0.0, 0.4344], ["Si", 0.6667, 0.1667, 0.4344], ["Si", 0.8333, 0.5, 0.4344], ["Si", 0.0, 0.8333, 0.4344], ["Si", 0.0, 0.3333, 0.4344], ["C", 1.0, 0.5, 0.4208], ["C", 0.1667, 0.8333, 0.4208], ["C", 0.0, 0.0, 0.4208], ["C", 0.1667, 0.3333, 0.4208], ["C", 0.3333, 0.6667, 0.4208], ["C", 0.3333, 0.1667, 0.4208], ["C", 0.5, 0.5, 0.4208], ["C", 0.6667, 0.8333, 0.4208], ["C", 0.5, 1.0, 0.4208], ["C", 0.6667, 0.3333, 0.4208], ["C", 0.8333, 0.6667, 0.4208], ["C", 0.8333, 0.1667, 0.4208], ["Si", 1.0, 0.5, 0.3793], ["Si", 0.1667, 0.8333, 0.3793], ["Si", 0.0, 0.0, 0.3793], ["Si", 0.1667, 0.3333, 0.3793], ["Si", 0.3333, 0.6667, 0.3793], ["Si", 0.3333, 0.1667, 0.3793], ["Si", 0.5, 0.5, 0.3793], ["Si", 0.6667, 0.8333, 0.3793], ["Si", 0.5, 1.0, 0.3793], ["Si", 0.6667, 0.3333, 0.3793], ["Si", 0.8333, 0.6667, 0.3793], ["Si", 0.8333, 0.1667, 0.3793], ["C", 0.1667, 0.6667, 0.3655], ["C", 0.3333, 0.0, 0.3655], ["C", 0.1667, 0.1667, 0.3655], ["C", 0.3333, 0.5, 0.3655], ["C", 0.5, 0.8333, 0.3655], ["C", 0.5, 0.3333, 0.3655], ["C", 0.6667, 0.6667, 0.3655], ["C", 0.8333, 0.0, 0.3655], ["C", 0.6667, 0.1667, 0.3655], ["C", 0.8333, 0.5, 0.3655], ["C", 0.0, 0.8333, 0.3655], ["C", 0.0, 0.3333, 0.3655], ["H", 0.1667, 0.6667, 0.3421], ["H", 0.3333, 0.0, 0.3421], ["H", 0.1667, 0.1667, 0.3421], ["H", 0.3333, 0.5, 0.3421], ["H", 0.5, 0.8333, 0.3421], ["H", 0.5, 0.3333, 0.3421], ["H", 0.6667, 0.6667, 0.3421], ["H", 0.8333, 0.0, 0.3421], ["H", 0.6667, 0.1667, 0.3421], ["H", 0.8333, 0.5, 0.3421], ["H", 0.0, 0.8333, 0.3421], ["H", 0.0, 0.3333, 0.3421], ["Si", 0.995, 0.4945, 0.9988], ["Si", 0.1662, 0.8323, 0.0009], ["Si", 0.0027, 0.0042, 0.0003], ["Si", 0.1732, 0.341, 0.9998], ["Si", 0.3358, 0.672, 0.0004], ["Si", 0.3363, 0.168, 0.9995], ["Si", 0.5023, 0.5052, 0.0001], ["Si", 0.6711, 0.8376, 0.9998], ["Si", 0.4982, 0.9998, 0.9999], ["Si", 0.667, 0.3301, 0.9999], ["Si", 0.8302, 0.6666, 0.9994], ["Si", 0.8398, 0.1691, 0.0025], ["C", 0.1634, 0.6637, 0.0133], ["C", 0.3327, 0.0008, 0.0141], ["C", 0.1706, 0.1707, 0.0127], ["C", 0.3374, 0.505, 0.0143], ["C", 0.5038, 0.8371, 0.0135], ["C", 0.5023, 0.3359, 0.0128], ["C", 0.6675, 0.6698, 0.014], ["C", 0.836, 0.0013, 0.0147], ["C", 0.6683, 0.1657, 0.0138], ["C", 0.8319, 0.5, 0.0129], ["C", 0.9993, 0.8341, 0.0128], ["C", 0.0046, 0.3362, 0.0144], ["Si", 0.1655, 0.6652, 0.0548], ["Si", 0.3331, 0.0001, 0.0551], ["Si", 0.1675, 0.1674, 0.0547], ["Si", 0.3341, 0.5011, 0.0552], ["Si", 0.501, 0.834, 0.0549], ["Si", 0.5005, 0.3339, 0.0547], ["Si", 0.6665, 0.6672, 0.0551], ["Si", 0.8334, 0.9997, 0.0555], ["Si", 0.6665, 0.1661, 0.0552], ["Si", 0.8329, 0.4999, 0.0547], ["Si", 0.9995, 0.8332, 0.0547], ["Si", 0.0015, 0.3344, 0.0553], ["C", 0.1667, 0.5, 0.0688], ["C", 0.3333, 0.8333, 0.0688], ["C", 0.1667, 1.0, 0.0688], ["C", 0.3333, 0.3333, 0.0688], ["C", 0.5, 0.6667, 0.0688], ["C", 0.5, 0.1667, 0.0688], ["C", 0.6667, 0.5, 0.0688], ["C", 0.8333, 0.8333, 0.0688], ["C", 0.6667, 1.0, 0.0688], ["C", 0.8333, 0.3333, 0.0688], ["C", 0.0, 0.6667, 0.0688], ["C", 0.0, 0.1667, 0.0688], ["Si", 0.1667, 0.5, 0.1102], ["Si", 0.3333, 0.8333, 0.1102], ["Si", 0.1667, 1.0, 0.1102], ["Si", 0.3333, 0.3333, 0.1102], ["Si", 0.5, 0.6667, 0.1102], ["Si", 0.5, 0.1667, 0.1102], ["Si", 0.6667, 0.5, 0.1102], ["Si", 0.8333, 0.8333, 0.1102], ["Si", 0.6667, 1.0, 0.1102], ["Si", 0.8333, 0.3333, 0.1102], ["Si", 0.0, 0.6667, 0.1102], ["Si", 0.0, 0.1667, 0.1102], ["C", 0.1667, 0.6667, 0.124], ["C", 0.3333, 0.0, 0.124], ["C", 0.1667, 0.1667, 0.124], ["C", 0.3333, 0.5, 0.124], ["C", 0.5, 0.8333, 0.124], ["C", 0.5, 0.3333, 0.124], ["C", 0.6667, 0.6667, 0.124], ["C", 0.8333, 0.0, 0.124], ["C", 0.6667, 0.1667, 0.124], ["C", 0.8333, 0.5, 0.124], ["C", 0.0, 0.8333, 0.124], ["C", 0.0, 0.3333, 0.124], ["Si", 0.1667, 0.6667, 0.1653], ["Si", 0.3333, 0.0, 0.1653], ["Si", 0.1667, 0.1667, 0.1653], ["Si", 0.3333, 0.5, 0.1653], ["Si", 0.5, 0.8333, 0.1653], ["Si", 0.5, 0.3333, 0.1653], ["Si", 0.6667, 0.6667, 0.1653], ["Si", 0.8333, 0.0, 0.1653], ["Si", 0.6667, 0.1667, 0.1653], ["Si", 0.8333, 0.5, 0.1653], ["Si", 0.0, 0.8333, 0.1653], ["Si", 0.0, 0.3333, 0.1653], ["C", 1.0, 0.5, 0.179], ["C", 0.1667, 0.8333, 0.179], ["C", 0.0, 0.0, 0.179], ["C", 0.1667, 0.3333, 0.179], ["C", 0.3333, 0.6667, 0.179], ["C", 0.3333, 0.1667, 0.179], ["C", 0.5, 0.5, 0.179], ["C", 0.6667, 0.8333, 0.179], ["C", 0.5, 1.0, 0.179], ["C", 0.6667, 0.3333, 0.179], ["C", 0.8333, 0.6667, 0.179], ["C", 0.8333, 0.1667, 0.179], ["Si", 1.0, 0.5, 0.2204], ["Si", 0.1667, 0.8333, 0.2204], ["Si", 0.0, 0.0, 0.2204], ["Si", 0.1667, 0.3333, 0.2204], ["Si", 0.3333, 0.6667, 0.2204], ["Si", 0.3333, 0.1667, 0.2204], ["Si", 0.5, 0.5, 0.2204], ["Si", 0.6667, 0.8333, 0.2204], ["Si", 0.5, 1.0, 0.2204], ["Si", 0.6667, 0.3333, 0.2204], ["Si", 0.8333, 0.6667, 0.2204], ["Si", 0.8333, 0.1667, 0.2204], ["C", 0.1667, 0.6667, 0.2342], ["C", 0.3333, 0.0, 0.2342], ["C", 0.1667, 0.1667, 0.2342], ["C", 0.3333, 0.5, 0.2342], ["C", 0.5, 0.8333, 0.2342], ["C", 0.5, 0.3333, 0.2342], ["C", 0.6667, 0.6667, 0.2342], ["C", 0.8333, 0.0, 0.2342], ["C", 0.6667, 0.1667, 0.2342], ["C", 0.8333, 0.5, 0.2342], ["C", 0.0, 0.8333, 0.2342], ["C", 0.0, 0.3333, 0.2342], ["H", 0.1667, 0.6667, 0.2576], ["H", 0.3333, 0.0, 0.2576], ["H", 0.1667, 0.1667, 0.2576], ["H", 0.3333, 0.5, 0.2576], ["H", 0.5, 0.8333, 0.2576], ["H", 0.5, 0.3333, 0.2576], ["H", 0.6667, 0.6667, 0.2576], ["H", 0.8333, 0.0, 0.2576], ["H", 0.6667, 0.1667, 0.2576], ["H", 0.8333, 0.5, 0.2576], ["H", 0.0, 0.8333, 0.2576], ["H", 0.0, 0.3333, 0.2576], ["O", 0.6023, 0.4101, 0.6751], ["Ta", 0.511, 0.6345, 0.839], ["Ta", 0.2095, 0.6158, 0.8222], ["O", 0.6614, 0.3026, 0.9635], ["Ta", 0.2278, 0.0, 0.7228], ["O", 0.672, 0.8273, 0.6353], ["O", 0.97, 0.8852, 0.8579], ["O", 0.7224, 0.2615, 0.6837], ["N", 0.3931, 0.0926, 0.6955], ["O", 0.9737, 0.0662, 0.9042], ["N", 0.0546, 0.3248, 0.7397], ["O", 0.2841, 0.9858, 0.8584], ["N", 0.8252, 0.6541, 0.6375], ["O", 0.9222, 0.1455, 0.6878], ["O", 0.4211, 0.4412, 0.7521], ["Ta", 0.2919, 0.8182, 0.9362], ["O", 0.4148, 0.9945, 0.9143], ["Ta", 0.6551, 0.6063, 0.6652], ["O", 0.195, 0.3682, 0.9645], ["O", 0.5016, 0.0358, 0.6376], ["O", 0.1466, 0.3025, 0.6348], ["Ta", 0.5935, 0.4905, 0.7712], ["O", 0.1293, 0.6693, 0.8578], ["Ta", 0.8988, 0.2849, 0.7108], ["O", 0.6155, 0.9258, 0.6893], ["O", 0.6863, 0.332, 0.6326], ["O", 0.6925, 0.8485, 0.9635], ["O", 0.7209, 0.332, 0.8547], ["O", 0.1106, 0.0163, 0.6858], ["Ta", 0.6957, 0.2091, 0.7678], ["O", 0.4806, 0.9984, 0.964], ["Ta", 0.8539, 0.0106, 0.9383], ["O", 0.4824, 0.7977, 0.7496], ["O", 0.4431, 0.2699, 0.9054], ["O", 0.0747, 0.6272, 0.7497], ["O", 0.4977, 0.6093, 0.9154], ["Ta", 0.8482, 0.9503, 0.8721], ["O", 0.2599, 0.3149, 0.6896], ["O", 0.329, 0.7775, 0.6904], ["N", 0.2536, 0.6453, 0.9127], ["O", 0.7676, 0.1105, 0.9199], ["Ta", 0.8513, 0.2733, 0.8382], ["Ta", 0.8362, 0.3063, 0.9351], ["N", 0.2882, 0.6392, 0.6375], ["Ta", 0.4866, 0.1693, 0.935], ["O", 0.0452, 0.4007, 0.8471], ["Ta", 0.1602, 0.494, 0.8848], ["Ta", 0.6764, 0.6484, 0.9327], ["O", 0.5873, 0.5896, 0.8045], ["O", 0.0044, 0.5435, 0.8068], ["O", 0.5562, 0.0424, 0.791], ["O", 0.5149, 0.5234, 0.6348], ["Ta", 0.9933, 0.8179, 0.6665], ["O", 0.2318, 0.1643, 0.7377], ["Ta", 0.5141, 0.184, 0.6645], ["Ta", 0.6113, 0.3904, 0.8814], ["N", 0.3164, 0.5658, 0.8534], ["Ta", 0.7722, 0.9839, 0.6655], ["N", 0.7256, 0.5514, 0.9049], ["Ta", 0.0154, 0.4546, 0.7721], ["Ta", 0.2447, 0.3567, 0.7294], ["O", 0.9955, 0.0142, 0.9645], ["Ta", 0.4599, 0.7434, 0.71], ["O", 0.6571, 0.7931, 0.8583], ["O", 0.2206, 0.3882, 0.9061], ["O", 0.5614, 0.6526, 0.6949], ["O", 0.5026, 0.5207, 0.9637], ["N", 0.7594, 0.6089, 0.7504], ["O", 0.3247, 0.9421, 0.7511], ["O", 0.1701, 0.8273, 0.9652], ["N", 0.85, 0.6243, 0.6891], ["N", 0.1361, 0.8016, 0.6398], ["Ta", 0.1233, 0.8395, 0.8698], ["O", 0.9824, 0.5037, 0.6346], ["O", 0.8583, 0.1726, 0.9665], ["O", 0.013, 0.001, 0.636], ["O", 0.7289, 0.1264, 0.735], ["O", 0.1406, 0.8186, 0.9097], ["O", 0.8243, 0.8439, 0.6778], ["O", 0.6715, 0.2764, 0.9121], ["O", 0.0268, 0.8662, 0.7404], ["Ta", 0.1874, 0.182, 0.6588], ["N", 0.9964, 0.4683, 0.6877], ["N", 0.3391, 0.6875, 0.9632], ["O", 0.1987, 0.4957, 0.7887], ["O", 0.962, 0.4597, 0.9635], ["O", 0.5954, 0.3154, 0.7759], ["N", 0.8347, 0.0988, 0.8515], ["O", 0.8072, 0.1261, 0.6349], ["O", 0.3558, 0.1717, 0.9635], ["O", 0.3064, 0.5515, 0.7174], ["O", 0.1081, 0.7905, 0.6972], ["Ta", 0.3259, 0.5285, 0.9385], ["O", 0.534, 0.4786, 0.8568], ["O", 0.8079, 0.6607, 0.9639], ["Ta", 0.8283, 0.4564, 0.6649], ["Ta", 0.4045, 0.8666, 0.7795], ["N", 0.3464, 0.1856, 0.6388], ["O", 0.2418, 0.7955, 0.8042], ["O", 0.4327, 0.7319, 0.8098], ["O", 0.9626, 0.3964, 0.9047], ["Ta", 0.9399, 0.6727, 0.731], ["Ta", 0.1725, 0.6596, 0.6639], ["N", 0.8495, 0.2646, 0.7949], ["O", 0.8413, 0.3889, 0.7438], ["O", 0.7665, 0.8352, 0.9124]]}, "definitions": "The barrier for holes is the channel's valence edge less the insulator's, and that for electrons is the insulator's conduction edge less the channel's. By our own rule, the glass's valence edge passes over one filled level for every 20 anions, which in oxides usually puts it 0.2 to 0.7 eV under the highest, and with nitrogen can put it further. Its conduction edge passes over up to as many empty levels that are spread over fewer than ten atoms.", "run_times": ["r²SCAN and HSE06 on the channel's crystal (8 atoms): 8 s on 16 vCPUs (Intel Xeon).", "melt, quench and vibrations of the glass with PET-MAD, 6 runs (98 atoms): 875 to 1,927 s each on 4 vCPUs (AMD EPYC, Intel Xeon).", "r²SCAN relaxation of the glass in the DFT code, 6 runs (98 atoms): 231 to 606 s each on 16 vCPUs (AMD EPYC, Intel Xeon).", "levels of the glass in the DFT code, once with HSE06 and twice with dielectric-dependent PBE0, 6 runs (98 atoms): 158 to 317 s each on 16 vCPUs (AMD EPYC).", "melt and quench of the insulator on the channel with PET-MAD, 10 runs (274 atoms): 662 to 1,821 s each on 16 vCPUs (AMD EPYC, Intel Xeon).", "r²SCAN relaxation of the stack in the DFT code, 10 runs (370 atoms): 206 to 547 s each on 16 vCPUs (AMD EPYC, Intel Xeon)."]}